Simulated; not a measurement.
{"formula": "Li3In2(PO4)3", "space_group": "R-3", "property": "effective masses", "method": {"name": "r²SCAN without spin–orbit coupling or phonons, as the bare bands' conductivity masses, averaged over each edge's carriers at 300 K", "program": "The DFT code and BoltzTraP2 26.3.1", "known_error": "We have no test on bands as narrow as its holes', whose masses depend strongly on the functional, and whose real carriers often hop as small polarons, while in our tests the electrons' masses of 12 semiconductors were 8% off HSE06's."}, "notes": ["A carrier's mass is the harmonic mean over directions.", "The distance to the next band is the least at one k-point, among the states within 0.1 eV of the edge.", "Coordinates of k are in the reciprocal axes of the conventional cell.", "The remaining notes are on the crystal's structure and ground state.", "The gap in r²SCAN is typically 20 to 30% too narrow, by our tests."], "caution": "Some of these results are doubtful; see the notes after them.", "structure": {"cell": {"a": 8.535, "c": 23.322}, "sites": [["Li", "18f", 0.0193, 0.3781, 0.2137], ["In", "6c", 0, 0, 0.1544], ["In", "6c", 0, 0, 0.3539], ["P", "18f", 0.0007, 0.7033, 0.2489], ["O", "18f", 0.0051, 0.7988, 0.3033], ["O", "18f", 0.0652, 0.8388, 0.5878], ["O", "18f", 0.0783, 0.5684, 0.8654], ["O", "18f", 0.0931, 0.5645, 0.563]], "relaxed_in": "r²SCAN", "starting_structure": "a calculated one from the Materials Project"}, "values": {"electron_mass_mₑ": 0.58, "electron_masses_by_direction_mₑ": {"in the ab plane": 0.59, "along c": 0.56}, "electron_density_of_states_mass_mₑ": 0.57, "effective_density_of_conduction_states_at_300_K_per_cm3": 1.1e+19, "conduction_bottom_at": "Γ", "distance_to_the_next_conduction_band_eV": 1.15, "hole_mass_mₑ": 10, "hole_masses_by_direction_mₑ": {"in the ab plane": 12, "along c": 7.7}, "hole_density_of_states_mass_mₑ": 15, "effective_density_of_valence_states_at_300_K_per_cm3": 1.4e+21, "valence_top_at": "near k = (0.43, −0.39, 1.34)", "distance_to_the_next_valence_band_eV": 0.0}, "ground_state": {"method": "r²SCAN", "program": "dft", "energy_above_hull_meV_per_atom": 8, "magnetic_order": "none"}, "notes_on_the_results": {"notes": ["A check of the slopes at some points suggests that the interpolation makes the holes about 12% too heavy."]}, "run_times": {"this_property": ["r²SCAN single point with band energies, 5 runs (40 atoms, 25 k-points): from 12 s (bands at 23 k-points) to 99 s (bands at 320 k-points) on 16 vCPUs (AMD EPYC), summing to 4.2 min.", "r²SCAN single point with band energies (40 atoms, 25 k-points, bands at 1 k-point): 13 s on 4 vCPUs (AMD EPYC).", "BoltzTraP2, band interpolation and Boltzmann transport (40 atoms, 11 bands, 288 irreducible k-points): 4 s on 4 vCPUs (Intel Xeon).", "Together these used 68 vCPU-minutes."]}}